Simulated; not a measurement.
{"formula": "Ca3Ir4Si4", "space_group": "I-43m", "property": "vacancy", "of": {"defect": "Ir vacancy", "charge": 0}, "method": {"name": "r²SCAN supercell, relaxed in a fixed cell", "program": "dft", "known_error": "In 25 pure metals the vacancy's energy was 0.3 eV from the measured one on average and up to 1.1 eV off; no alloy or metallic compound was checked, and of magnetic compounds only two oxides, whose O vacancies were 0.3 and 0.9 eV too high."}, "notes": ["It is in a supercell of 55 atoms that repeats every 10.5 Å.", "In the compound the chemical potential of Ir is at most its element's, and wherever it is lower, the vacancy costs less by as much.", "The values leave out spin–orbit coupling."], "caution": "Some of these results are doubtful; see the notes after them.", "structure": {"cell": {"a": 7.421}, "sites": [["Ca", "6b", 0, 0.5, 0.5], ["Ir", "8c", 0.139, 0.139, 0.139], ["Si", "8c", 0.3167, 0.3167, 0.3167]], "relaxed_in": "r²SCAN", "starting_structure": "a measured one from the Crystallography Open Database"}, "values": {"formation_energy_with_its_atom_put_in_its_element_eV": 2.68, "the_same_with_no_atom_moved_eV": 3.04, "element_as": "fcc Ir (space group Fm-3m)", "change_of_net_moment_muB": 0.0}, "ground_state": {"method": "r²SCAN", "program": "dft", "energy_above_hull_meV_per_atom": 0, "magnetic_order": "none"}, "notes_on_the_results": {"notes": ["Relaxing moves the nearest atoms: 4 Si by 0.04 to 0.14 Å outwards.", "One Ca lies 6.8 Å away, about as far as the supercell reaches, yet its bond to one Si, which is 5.9 Å from the defect, goes from 3.59 to 3.41 Å. So the distortion may be that of the defect and its copies together, and a lone one's may differ. A learned potential (PET-OMat) gave DFT its first guess, and found no other low minimum by pushing the atoms around this vacancy."]}, "run_times": {"this_property": ["The learned potential PET-OMat, relaxations of a supercell with a vacancy (54 atoms, 1 defect position): 29 s on 16 vCPUs (AMD EPYC).", "r²SCAN relaxation in a fixed cell, 2 runs (16 k-points): 31 s (55 atoms, 4 steps) and 42 s (54 atoms, 5 steps) on 16 vCPUs (AMD EPYC).", "r²SCAN single point, 5 runs: from 19 s (54 atoms, 16 k-points) to 2.8 min (54 atoms, 196 k-points) on 16 vCPUs (AMD EPYC), summing to 5.4 min.", "r²SCAN single point (11 atoms, 80 k-points): 9 s on 4 vCPUs (AMD EPYC).", "Together these used 1.9 vCPU-hours.", "Its runs, timed or not, include those on the perfect crystal, but not any shared ones behind its element's energy."]}}